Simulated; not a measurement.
{"formula": "TiRh", "space_group": "P4/mmm", "property": "sound speeds, the Debye temperature, and rough estimates of the thermal conductivity", "method": {"name": "Christoffel's equation for sound, starting from the crystal as relaxed in optB88-vdW", "program": "VASP 6.6.1", "run_in": "optB88-vdW", "by_quantity": ["Debye temperature, longitudinal speed of sound, transverse speed of sound: optB88-vdW, from the elastic constants"], "in_general": "The elastic constants, from strained cells in the ground state's own method, give the speeds and the Debye temperature. Cahill's model gives the conductivity of a glass, and Slack's formula a rough one for the crystal, with no scattering calculated and the anharmonicity guessed from Poisson's ratio. In our test on 51 measured crystals, with r²SCAN's elastic constants, Slack's was typically off by a factor of 2.6, either way. The ground state's own program gives the stresses. Our own scripts fit the elastic constants to them, and apply the published formulas."}, "structure": {"cell": {"a": 2.953, "c": 3.414}, "sites": [["Ti", "1a", 0, 0, 0], ["Rh", "1d", 0.5, 0.5, 0.5]], "relaxed_in": "optB88-vdW", "starting_structure": "a calculated one from the Materials Project"}, "values": {"longitudinal_sound_speed_of_a_polycrystal_in_km/s": 5.52, "shear_sound_speed_of_a_polycrystal_in_km/s": 2.34, "Debye_mean_of_the_sound_speeds_in_km/s": 2.64, "highest_sound_speed_in_any_direction_in_km/s": 5.57, "lowest_sound_speed_in_any_direction_in_km/s": 2.26, "acoustic_impedance_of_a_polycrystal_in_MRayl": 46.4, "Debye_temperature_from_the_elastic_constants_in_K": 320, "least_lattice_thermal_conductivity_at_300_K_by_Cahill's_model_in_W/(m_K)": 0.83, "lattice_thermal_conductivity_at_300_K_by_Slack's_formula_in_W/(m_K)": null}, "notes_on_the_results": {"notes": ["Sound, from the elastic constants by VASP's optB88-vdW: in a polycrystal 5.52 km/s lengthwise and 2.34 in shear, from a bulk modulus of 195 GPa, a shear modulus of 45.9 GPa and a density of 8.41 g/cm³. Its acoustic impedance is 46.4 MRayl.", "The three waves' speeds in km/s are 5.57, 2.29 and 2.26 along a; 5.57, 2.29 and 2.29 along c. Over all directions they range from 2.26 to 5.57.", "Debye temperature: 320 K, from a mean speed of 2.64 km/s, which is over the single crystal's directions and weights the slowest waves most.", "Cahill's model gives 0.83 W/(m K) at 300 K for the conductivity that its lattice would have as a glass, which is roughly the least that it could have.", "In optB88-vdW it is a metal, whose electrons carry and scatter heat, so Slack's estimate is left out."]}, "run_times": {"this_calculation": ["The learned potential PET-OMat, finite-difference Hessian to precondition DFT's relaxation, 4 runs (2 atoms): 1 s each on 4 vCPUs (AMD EPYC), summing to 4 s.", "VASP, optB88-vdW relaxation in a fixed cell for the elastic constants, 4 runs (2 atoms, 18,816 k-points, 1 step): 4.0 to 37 min each on 16 vCPUs, summing to 67 min.", "Together these used 18 vCPU-hours."]}}